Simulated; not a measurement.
{"formula": "AgIn3Sb2Te2", "space_group": "P-4m2", "property": "Seebeck coefficient against doping and temperature", "of": {"carriers": "holes"}, "method": {"name": "Boltzmann equation at a constant relaxation time, on HSE06's bands with spin–orbit coupling, as our own script fitted them to its levels and r²SCAN's", "program": "The DFT code and BoltzTraP2 26.3.1", "known_error": "In our tests on five undoped semimetals at 300 K, it had the wrong sign in two, and missed the measured coefficients by 8 to 79 μV/K, while it gave another, Fe₂VAl, a false gap of about 1 eV. In later tests with the DFT code on ScAs and WSi₂, whose bands overlap by over 1 eV, it had the right signs, and missed their small coefficients by up to 7 μV/K. In our tests on 16 doped crystals with gaps under 1 eV in r²SCAN, it missed 66 measured coefficients by 20 μV/K in the median, and nine in ten by under 70. Our checks add no k-points between the lines that a note describes, so a value can occasionally be off by several times what they show, above all where many bands cross near an edge, as in a supercell."}, "notes": ["The undoped values hang on the gap, and the coefficient above all on the assumption that electrons and holes have the same relaxation time. At 300 K they hold only for a perfect crystal, since a real one's defects can outnumber so few carriers.", "Each mass is that of one parabolic band with as many holes and the same conductivity or Seebeck coefficient. Those are of the holes alone, and count the undoped crystal's own among them.", "The values without an axis are for grains of all orientations side by side.", "While one sign of carrier conducts, the coefficient depends on how the relaxation time changes with energy, and not on its length. The second set of values has scattering in proportion to the density of states, which in doped crystals missed measurements by more, nearly always falling short, and sometimes had the wrong sign.", "Doping only moves the Fermi level in the static crystal's bands, which is crude at 10²¹ per cm³. Phonon drag and polarons are left out, and whether the crystal can be so doped or so heated isn't calculated.", "The remaining notes are on the crystal's structure and ground state.", "r²SCAN+rVV10 puts Cu's and Ag's filled d levels too high, so such a compound's gap is typically 0.6 to 1.1 eV too narrow, and can close."], "caution": "Some of these results are doubtful; see the notes after them.", "values": {"net_doping_per_cm3": [1e+18, 1e+19, 1e+20, 1e+21], "seebeck_coefficient_microvolt_per_K": {"300 K": [406, 222, 84, 23], "600 K": [159, 313, 148, 48], "900 K": [-93, 261, 195, 74]}, "seebeck_coefficient_with_scattering_by_density_of_states_microvolt_per_K": {"300 K": [301, 151, 37, 12], "600 K": [-285, 41, 79, 14], "900 K": [-158, -217, 67, 22]}, "seebeck_coefficient_by_axis_microvolt_per_K": {"a": {"300 K": [407, 221, 87, 27], "600 K": [163, 318, 156, 54], "900 K": [-84, 275, 208, 80]}, "c": {"300 K": [406, 223, 78, -18], "600 K": [149, 302, 128, 1], "900 K": [-112, 227, 160, 31]}}, "conductivity_over_relaxation_time_1e18_per_ohm_m_s": {"300 K": [0.071, 0.68, 6.0, 32], "600 K": [0.11, 0.61, 5.5, 32], "900 K": [0.53, 0.65, 5.0, 32]}, "conductivity_over_relaxation_time_by_axis_1e18_per_ohm_m_s": {"a": {"300 K": [0.072, 0.7, 6.1, 44], "600 K": [0.11, 0.64, 5.8, 43], "900 K": [0.55, 0.69, 5.4, 42]}, "c": {"300 K": [0.068, 0.66, 5.7, 7.7], "600 K": [0.1, 0.57, 4.9, 10], "900 K": [0.49, 0.56, 4.0, 12]}}, "undoped_seebeck_coefficient_microvolt_per_K": {"300 K": -369, "600 K": -186, "900 K": -138}, "undoped_seebeck_coefficient_with_scattering_by_density_of_states_microvolt_per_K": {"300 K": -433, "600 K": -206, "900 K": -138}, "undoped_seebeck_coefficient_by_axis_microvolt_per_K": {"a": {"300 K": -370, "600 K": -184, "900 K": -132}, "c": {"300 K": -367, "600 K": -189, "900 K": -150}}, "undoped_conductivity_over_relaxation_time_1e18_per_ohm_m_s": {"300 K": 0.0046, "600 K": 0.16, "900 K": 0.62}, "undoped_conductivity_over_relaxation_time_by_axis_1e18_per_ohm_m_s": {"a": {"300 K": 0.0047, "600 K": 0.16, "900 K": 0.64}, "c": {"300 K": 0.0044, "600 K": 0.15, "900 K": 0.58}}, "undoped_carriers_of_each_sign_per_cm3": {"300 K": 6300000000000000.0, "600 K": 2.9e+17, "900 K": 1.5e+18}, "fermi_level_below_the_valence_band_top_eV": {"300 K": [-0.05, 0.02, 0.14, 0.44], "600 K": [-0.17, -0.05, 0.11, 0.43], "900 K": [-0.26, -0.13, 0.07, 0.41]}, "conductivity_mass_in_electron_masses": {"300 K": [0.4, 0.41, 0.47, 0.89], "600 K": [0.46, 0.46, 0.51, 0.88], "900 K": [0.52, 0.53, 0.57, 0.88]}, "seebeck_mass_in_electron_masses": {"300 K": [0.51, 0.54, 0.63, 0.77], "600 K": [0.59, 0.6, 0.64, 0.81], "900 K": [0.64, 0.64, 0.67, 0.85]}, "highest_power_factor_over_relaxation_time_1e10_W_per_m_K2_s": {"300 K": 4.2, "600 K": 12, "900 K": 20}, "doping_at_that_power_factor_per_cm3": {"300 K": 1e+20, "600 K": 1e+20, "900 K": 2e+20}, "seebeck_coefficient_at_that_power_factor_microvolt_per_K": {"300 K": 80, "600 K": 136, "900 K": 148}, "with_a_coefficient_of_at_least_100_microvolt_per_K": {"highest_power_factor_over_relaxation_time_1e10_W_per_m_K2_s": {"300 K": null}, "doping_at_that_power_factor_per_cm3": {"300 K": null}, "seebeck_coefficient_at_that_power_factor_microvolt_per_K": {"300 K": null}}, "gap_of_these_bands_eV": 0.27}, "structure": {"cell": {"a": 4.579, "c": 13.006}, "sites": [["Ag", "1a", 0, 0, 0], ["In", "1d", 0, 0, 0.5], ["In", "2f", 0.5, 0.5, 0.2484], ["Sb", "2g", 0, 0.5, 0.3739], ["Te", "2g", 0, 0.5, 0.88]], "relaxed_in": "r²SCAN+rVV10", "starting_structure": "a calculated one, made by putting other elements into a structure from the Materials Project or the Crystallography Open Database and relaxing it with the learned potential PET-OMat"}, "ground_state": {"method": "r²SCAN+rVV10", "program": "dft", "energy_above_hull_meV_per_atom": 12, "magnetic_order": "none"}, "notes_on_the_results": {"notes": ["The bands are r²SCAN's, corrected by a fit to HSE06's own levels at 60 k-points. Near the edges the fit misses a point that is left out of it by about 24 meV, on average.", "The bands have a gap of 0.27 eV, against a gap of 0.01 eV in r²SCAN with spin–orbit coupling.", "The sums count the calculated bands' states within 1.2 eV of the band edges, with BoltzTraP2's limit on the Fermi function's argument (fd._FD_XMAX) set to 60. For the second set, our script finds the mean squared velocity at each energy in bins of 0.005 meV, on up to eight randomly shifted k-meshes.", "BoltzTraP2 interpolated the bands from 388 k-points that symmetry leaves distinct, and misses further points near the edges by about 5 meV. The crystal's lattice planes lie up to 13.0 Å apart, so each k-point near a band edge was put on a line of 16 across the zone, at right angles to those planes. As a check, the sums were repeated with lines of half as many, and with a Fourier series that is smoother from one line to the next, and on a coarser mesh of the interpolated bands, each time with other random shifts. That changes the given tables of Seebeck coefficients and conductivities by 3% or less, with a coefficient's size taken as at least 86 μV/K and at most 500. Any that it changes by over 5%, or doesn't give, is null, as is an axis's coefficient wherever its conductivity is. So is any mass or power factor that rests on one, or itself changes by over 10%, or whose best doping isn't settled.", "The undoped crystal's own electrons and holes change the coefficient by 10 μV/K or more up to 10¹⁸ per cm³ at 600 K and up to 10¹⁹ at 900 K, and the second set's often at heavier doping and lower temperature too. Those values, of which some even have their sign reversed, hang on the gap, and on giving electrons and holes the same relaxation time.", "The highest power factor is sought among the dopings of 10¹⁷ to 10²¹ per cm³ that give the coefficient the carriers' own sign, and leave the Fermi level within 0.5 eV of the gap. At 300 K its coefficient is under 100 μV/K in size, so the carriers' own conduction of heat would leave a poor thermoelectric."]}, "run_times": {"this_property": ["r²SCAN single point, 2 runs (8 atoms): 15 s (32 k-points) and 16 s (128 k-points) on 4 vCPUs.", "r²SCAN single point with band energies, 3 runs (8 atoms, 100 k-points): from 12 s (bands at 3 k-points) to 28 s (bands at 66 k-points) on 4 vCPUs (AMD EPYC), summing to 53 s.", "r²SCAN+SOC single point with band energies, 8 runs (8 atoms, 100 k-points): from 15 s (bands at 6 k-points) to 66 s (bands at 92 k-points) on 16 vCPUs, summing to 5.0 min.", "Gaussian-process model of a hybrid's correction to the bands, 5 runs: 1 to 2 s each on 4 vCPUs (AMD EPYC), summing to 9 s.", "HSE06+SOC single point with band energies, 4 runs (8 atoms, 16 k-points, light settings): from 4.7 min to 9.4 min (both of those: bands at 12 k-points) on 16 vCPUs, summing to 25 min.", "BoltzTraP2, band interpolation and Boltzmann transport, 4 runs (8 atoms, 12 bands): from 15 s (234 irreducible k-points) to 33 s (388 irreducible k-points) on 4 vCPUs (AMD EPYC), summing to 88 s.", "Together these used 8.1 vCPU-hours."]}}